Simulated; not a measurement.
{"material": "amorphous Hf₆₅Ti₃₅ oxide", "nominal_atomic_percent": {"Hf": 21.67, "O": 66.67, "Ti": 11.67}, "how_its_cells_were_made": "The learned potential PET-MAD-S 1.6 cooled 6 melts of about 102 atoms (starting temperature 4000 to 4400 K) at 88 to 96 K/ps, with its pressure corrected to DFT's, to 45% of their starting temperature, and then to 300 K in a few ps. VASP, in r²SCAN+rVV10 without spin, then relaxed each glass's atoms and volume at 0 K. Springs kept the hot anions from pairing. So fast a quench leaves more disorder than a real glass has, and the composition may really crystallise or unmix.", "cell": "Number 2 of 6. One cell's values scatter about the glass's.", "atoms_in_the_cell": {"Hf": 22, "O": 68, "Ti": 12}, "structure": {"method": "A learned potential's quench, last relaxed in r²SCAN+rVV10 by our DFT code.", "cubic_cell_side_angstrom": 10.551, "positions_angstrom": {"Hf": [[7.81, 7.14, 0.21], [9.55, 2.34, 9.6], [1.32, 0.08, 1.71], [1.33, 2.71, 6.79], [3.8, 0.87, 4.17], [8.84, 1.55, 6.72], [8.85, 0.38, 1.42], [8.89, 4.85, 5.11], [4.59, 8.39, 8.99], [6.43, 6.93, 3.8], [9.35, 7.77, 3.04], [3.86, 2.21, 0.78], [3.33, 7.83, 1.52], [1.58, 0.25, 9.08], [5.89, 9.77, 1.92], [9.3, 8.27, 6.18], [8.73, 4.24, 1.74], [1.66, 8.93, 4.75], [7.75, 9.69, 8.83], [6.15, 9.66, 5.79], [0.67, 2.6, 3.73], [7.12, 2.18, 3.99]], "O": [[8.34, 6.18, 9.03], [3.83, 4.31, 8.45], [7.12, 5.78, 5.69], [2.6, 2.7, 5.07], [10.42, 0.63, 10.5], [5.27, 3.65, 0.17], [1.08, 4.08, 8.33], [1.74, 9.0, 0.41], [8.09, 1.25, 8.7], [10.38, 1.05, 2.71], [5.47, 2.3, 7.32], [9.16, 3.3, 3.56], [4.66, 0.85, 1.97], [2.27, 1.55, 2.8], [9.4, 6.09, 6.78], [5.35, 5.27, 3.55], [5.36, 7.78, 5.33], [5.42, 10.11, 3.94], [9.59, 4.29, 10.26], [0.61, 6.46, 9.26], [10.13, 9.19, 1.72], [8.65, 2.32, 0.88], [7.09, 5.47, 1.0], [3.31, 8.27, 7.17], [4.53, 9.01, 0.44], [7.45, 0.64, 5.53], [3.41, 10.03, 8.84], [10.5, 1.78, 5.55], [0.8, 8.97, 8.7], [2.45, 9.28, 2.87], [5.86, 9.93, 7.94], [10.48, 6.5, 4.28], [0.78, 7.89, 6.35], [1.61, 6.63, 1.51], [0.53, 4.0, 2.16], [4.52, 0.24, 6.06], [9.27, 3.47, 7.8], [7.29, 10.24, 0.32], [2.35, 4.96, 3.8], [7.54, 8.15, 7.24], [0.2, 1.46, 8.08], [7.46, 0.55, 2.8], [3.08, 7.0, 9.43], [4.21, 4.96, 5.83], [2.42, 4.06, 0.17], [2.27, 1.12, 0.21], [5.14, 2.45, 4.37], [4.78, 1.64, 9.6], [6.51, 8.08, 9.65], [8.27, 5.8, 3.35], [2.66, 1.58, 7.78], [9.16, 8.54, 9.89], [6.88, 3.47, 2.46], [2.19, 5.94, 7.0], [7.92, 3.12, 5.64], [5.27, 6.78, 7.73], [2.78, 7.19, 4.76], [7.95, 8.21, 4.62], [4.09, 5.95, 1.29], [5.03, 7.97, 2.67], [6.67, 4.56, 8.25], [2.2, 0.11, 5.2], [10.26, 9.1, 4.39], [9.62, 6.72, 1.18], [0.45, 4.23, 5.44], [7.47, 8.11, 2.11], [9.14, 10.01, 7.18], [3.83, 3.64, 2.32]], "Ti": [[1.76, 7.61, 7.97], [1.39, 5.9, 5.22], [0.23, 7.92, 0.06], [4.44, 0.88, 7.86], [4.01, 4.03, 4.35], [5.44, 4.7, 1.65], [2.14, 4.91, 1.86], [2.43, 5.07, 9.18], [7.05, 6.19, 7.5], [4.07, 6.76, 6.23], [9.8, 5.13, 8.55], [5.4, 3.41, 8.75]]}}, "density": {"method": "The volume that VASP's r²SCAN+rVV10 gave after the learned potential's quench.", "known_error": "It was 4% from the measured density (root mean square) in 45 oxide glasses and dense films.", "g_per_cm3": 7.9}, "thermal_conductivity": {"method": "Calculated by the harmonic theory of Allen and Feldman, in r²SCAN+rVV10 without spin, by our plane-wave PAW DFT code. That relaxed the cell's atoms again at its volume, to 0.003 eV/Å, and found its force constants by perturbation theory, at 500 eV and Γ. They were interpolated to 4×4×4 wavevectors, with the long-ranged forces of the Born charges. A mode's diffusivity sums its couplings to the others by the heat flux, and we gave that sum's delta function a Gaussian's standard deviation of 1.2 meV, which is four spacings of the lower half of the modes. The modes have Bose–Einstein statistics, and the structure is frozen at every temperature. Anharmonicity, the long free paths of sound waves, any electrons' heat and a film's interfaces are left out.", "known_error": "It usually reads low, and it failed its check on films. For about 55 bulk oxide glasses at room temperature, it gave a median 0.8 of the measured value, and 0.65 to 1.1 for eight in ten. About a quarter of those were measured as diffusivities, which we multiplied by our own heat capacities. For 19 oxide and nitride films the median was 0.8 too, but that range was 0.5 to 1.6, and it predicted the changes between one laboratory's films no better than assuming none. In–Zn and In–Ga–Zn oxides read 0.45 to 0.75, and no oxide of Hf or Zr could be checked. Other temperatures are nearly unchecked, and the cold values can be much lower still, as Si₃N₄'s was at 100 K.", "at_300_k_w_per_m_k": 0.966, "along_x_y_and_z_at_300_k_w_per_m_k": [0.996, 0.898, 1.0], "by_temperature_w_per_m_k": {"100 K": 0.435, "150 K": 0.628, "200 K": 0.778, "250 K": 0.887, "300 K": 0.966, "400 K": 1.06, "500 K": 1.12, "600 K": 1.15}}, "dielectric_response": {"method": "Perturbation theory in r²SCAN+rVV10 by our DFT code, on a shifted 2×2×2 mesh, with the ions' part from the harmonic modes at Γ. One soft mode can dominate that part in a cell.", "known_error": "These weren't themselves checked against measurements. In 356 oxide cells both constants were a median 2% above those of a method in VASP, whose static constant erred by about 25% against measured oxides. That one was 1.6 to 1.8 times too high for five of nine films with much La or Zr, and only 0.4 to 0.6 of the four highest measured constants, those of Nb₂O₅, SrTa₂O₆, LaLuO₃ and a bismuth borate.", "electronic_dielectric_constant": 4.99, "static_dielectric_constant": 26.8, "mean_born_charges_e": {"Hf": 5.2, "O": -2.6, "Ti": 5.19}}, "run_times": ["r²SCAN+rVV10 relaxation, perturbation theory with a field and Allen–Feldman sums in our DFT code (102 atoms): 606 s on 16 vCPUs (AMD EPYC)."]}